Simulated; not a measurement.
{"formula": "LiTaIrGa", "space_group": "F-43m", "property": "relaxed structure and formation energy", "method": {"name": "r²SCAN", "program": "dft", "known_error": "On alloys and other crystals with few anions or none in our tests, it missed measured formation enthalpies by 0.05 eV per atom and volumes by 1.5% on average. Its competing phases and elements may have used any of our builds. Put on one zero, their energies agreed within 0.13 meV per atom in nine of ten, but about one magnetic run in fifty ended in another state."}, "notes": ["A learned potential took the relaxation's first steps, and DFT finished it. No distortion of lower symmetry was looked for, except any that an order of spins or orbitals brings, so the crystal may be unstable against one.", "The values with spin–orbit coupling rest on a further run, with no atom moved. All the others leave it out.", "The hull is built from a list of measured and predicted phases of these elements, in the same method. Most of those were relaxed by a learned potential and then loosely by DFT, which in a few left the potential's cell as it was.", "In our tests the cohesive energies of 22 transition metals missed by 0.4 eV per atom on average, and a compound carries its elements' errors in proportion.", "Our list of phases has no other structure of this formula, so none was compared.", "In an intermetallic compound, boride, carbide or silicide of a transition metal, the gap in r²SCAN can be too wide as well as too narrow."], "values": {"formation_energy_eV_per_atom": -0.656, "energy_above_hull_meV_per_atom": 0, "cohesive_energy_eV_per_atom": 5.53, "band_gap_eV": 1.06, "gap_is_direct": false, "least_direct_gap_eV": 1.73, "density_g_per_cm3": 13.05, "volume_Å3_per_atom": 14.3, "magnetic_order": "none", "formation_energy_with_spin_orbit_eV_per_atom": -0.66, "band_gap_with_spin_orbit_eV": 1.0, "least_direct_gap_with_spin_orbit_eV": 1.65, "dimensions_of_bonding": 3, "is_polar": false, "nearest_neighbours_Å": {"Li–Ga": 2.65, "Li–Ta": 2.65, "Ta–Ir": 2.65}, "neighbours": {"Li": "4 Ta at 2.65 Å, 4 Ga at 2.65 Å and 6 Ir at 3.06 Å", "Ta": "4 Ir at 2.65 Å, 4 Li at 2.65 Å and 6 Ga at 3.06 Å", "Ir": "4 Ta at 2.65 Å, 4 Ga at 2.65 Å and 6 Li at 3.06 Å", "Ga": "4 Li at 2.65 Å, 4 Ir at 2.65 Å and 6 Ta at 3.06 Å"}, "lowest_mixture_of_other_formulas": [{"formula": "Li2IrGa2", "space_group": "R-3m", "share_of_atoms": 0.568, "formation_energy_eV_per_atom": -0.531, "structure_is_by_analogy": true}, {"formula": "Ta3Ir", "space_group": "Pm-3n", "share_of_atoms": 0.273, "formation_energy_eV_per_atom": -0.542, "structure_is_by_analogy": true}, {"formula": "LiTaIr2", "space_group": "Fm-3m", "share_of_atoms": 0.091, "formation_energy_eV_per_atom": -0.676, "structure_is_from": "the Materials Project"}, {"formula": "TaIrGa", "space_group": "P-62m", "share_of_atoms": 0.068, "formation_energy_eV_per_atom": -0.614, "structure_is_from": "OQMD"}], "energy_above_that_mixture_meV_per_atom": -103}, "structure": {"cell": {"a": 6.117}, "sites": [["Li", "4a", 0, 0, 0], ["Ta", "4c", 0.25, 0.25, 0.25], ["Ir", "4b", 0.5, 0.5, 0.5], ["Ga", "4d", 0.75, 0.75, 0.75]], "relaxed_in": "r²SCAN", "before_relaxation": {"source": "a calculated one from the Open Quantum Materials Database", "space_group": "F-43m", "cell": {"a": 6.152}, "sites": [["Li", "4a", 0, 0, 0], ["Ta", "4c", 0.25, 0.25, 0.25], ["Ir", "4b", 0.5, 0.5, 0.5], ["Ga", "4d", 0.75, 0.75, 0.75]]}}, "notes_on_the_results": {"notes": ["The formation energy is relative to bcc Li, bcc Ta, fcc Ir and α-Ga.", "The relaxed crystal is itself among the listed phases, one from our own calculations.", "No moments survive from a start with parallel spins.", "The band gap is indirect, from W to X. The least direct gap lies at W."]}, "run_times": {"relaxation_and_ground_state": ["The learned potential PET-MAD, first guess at the structure, which DFT may not use (4 atoms): 8 s on 4 vCPUs (AMD EPYC).", "r²SCAN single point, 3 runs (4 atoms): from 3 s (9×9×9 k-mesh) to 11 s (6×6×6 k-mesh, spin-polarised) on 4 vCPUs, summing to 19 s.", "r²SCAN relaxation (4 atoms, 6×6×6 k-mesh, 4 steps): 8 s on 4 vCPUs (AMD EPYC).", "r²SCAN single point with band energies, 2 runs (4 atoms, 6×6×6 k-mesh): 5 s (bands at 9 k-points) and 8 s (bands at 47 k-points) on 4 vCPUs (AMD EPYC).", "r²SCAN+SOC single point with band energies (4 atoms, 5×5×5 k-mesh, bands at 9 k-points): 3 s on 4 vCPUs (AMD EPYC).", "Together these used 3.4 vCPU-minutes."]}}